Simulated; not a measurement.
{"material": "amorphous SiO₂/largely crystalline HfO₂ with an oxide layer of 75% Ce and 25% Sr", "family": "dipole layers between amorphous silica and largely crystalline hafnia", "design": {"dopant": "Sr", "codopant": "Ce", "share": 75}, "added_cations_1e14_per_cm2": {"Ce": 5.44, "Sr": 1.81}, "method": "Learned potentials made this structure. NEP89 quenched the two films, and PET-MAD relaxed them, and then, with every mass set to 25 u, melted the middle of the stack at 5000 K, held it at 3200 K for 4.5 ps, cooled it to 1400 K in 9 ps and then to 100 K, and relaxed it. r²SCAN at 500 eV (PAW, Γ point, dipole correction) then relaxed it for up to 12 steps, towards 0.12 eV/Å. Atoms tagged 0 stayed where the potentials put them, and those tagged 2 moved as one body. The undoped stacks' and crystalline oxides' values were calculated beforehand in the DFT code, with the same PAW files. A threshold shift is the vacuum step of a blank, which is the same stack with a layer of HfO₂, less this stack's.", "check_against_measurements": "This method missed its check: for six elements, differences between mean shifts were 0.32 V off, where 0.25 was allowed and predicting no change gives 0.44. That supports a large change's direction, and not its size. The other quantities are unchecked. No measured shift was compared for Ce. Measured with Sr alone, in other stacks: the most negative of five caps of unknown dose (Kirsch et al., Applied Physics Letters, 2008), whose shifts were 0.25 to 0.6 V in size (Sivasubramani et al., VLSI Symposium 2007).", "limits": "There is no silicon channel, gate metal or fixed charge, and the layer was put at the interface by hand. The potentials have no explicit long-range electrostatics. PET-MAD's energies favour large dipoles more than r²SCAN's do, so it probably exaggerates differences between layers. The slab's free faces can set its gap. The melt's height is fixed by an assumed volume for each oxide, which the added thickness mostly repeats.", "note": "This is one small glass. Its step scatters from glass to glass by 0.6 to 1.2 V, depending on the layer, so only the mean of many is a prediction. A state's shares are as the DFT code divides it among the atoms, and another division would give other shares.", "zero_of_the_shifts": "The blank only adds HfO₂ to HfO₂, which should shift nothing, yet its vacuum step lies 0.26 ± 0.05 V from that of the stack with no layer, for an unknown cause. So the zero of these shifts is unsure by about that much, and those from the blank were mostly more negative than the measured ones.", "threshold_shift_of_all_cells_V": {"mean": -0.599, "standard_error": 0.063, "cells": 122, "mean_from_the_stack_with_no_layer": -0.347}, "r2SCAN": {"vacuum_step_hafnia_less_silica_eV": -1.713, "slab_gap_eV": 1.057, "highest_filled_state_shares": {"O": 0.94, "Si": 0.04, "Hf": 0.0, "Ce": 0.0, "Sr": 0.02}, "lowest_empty_state_shares": {"O": 0.04, "Si": 0.0, "Hf": 0.0, "Ce": 0.96, "Sr": 0.0}, "threshold_shift_V": 0.053, "largest_force_left_eV_per_angstrom": 0.11, "dopants": {"Ce": {"effective_coordination_number": 5.14, "oxygen_bond_angstrom": 2.236, "share_of_its_oxygens_on_Si": 0.23, "share_of_its_oxygens_on_Hf": 0.69}, "Sr": {"effective_coordination_number": 4.91, "oxygen_bond_angstrom": 2.536, "share_of_its_oxygens_on_Si": 0.5, "share_of_its_oxygens_on_Hf": 0.58}}, "Si_O_Si_bridges": 44, "oxygens_on_one_Si": 9, "O_O_bonds": 0}, "structure_from_the_learned_potentials": {"cell_angstrom": [10.5, 10.5, 29.0], "elements": "O O O O O O Si O O O O Si O Si O O O O O O Si Si O O O Si O O Si Si O O Si O O O Si Si O O O Si O Si O Si O O O O O Si Si Si O O Si Si O Si O Si O Si O O O Si O O O Si O Hf Hf O O Hf O Hf Hf O O Hf O O Hf O O O O O Hf Hf Hf O O O O O O Hf O Hf O O O Hf O Hf O Hf Hf Hf O O Hf O O O O O O Hf O O O O O O O O Hf O O O Hf Hf O O Hf Hf O O O Ce O O O O O Sr Ce Sr Ce O O O O Ce Ce Ce O O O O", "tags": "0111001010010010101010111001010000101100101101000110011100100100110111011222112211222222211111112221222212221112211111212111122211211221212221111111111111111111111111", "positions_angstrom": [[5.513, 0.102, 5.428], [9.721, 0.947, 9.924], [0.094, 5.894, 12.542], [6.274, 7.131, 10.204], [1.048, 9.253, 6.191], [4.401, 6.578, 8.316], [4.326, 3.545, 9.578], [0.268, 1.223, 5.387], [5.872, 1.147, 12.398], [9.171, 1.807, 7.373], [7.974, 6.078, 5.258], [4.508, 2.067, 12.433], [6.774, 4.021, 6.237], [9.333, 6.546, 8.0], [6.168, 9.035, 12.106], [2.059, 8.61, 8.505], [1.437, 4.609, 17.277], [5.366, 3.629, 8.318], [9.391, 6.524, 9.565], [2.837, 3.448, 8.878], [5.106, 7.686, 9.232], [8.251, 4.642, 6.037], [4.397, 4.964, 10.439], [10.417, 5.622, 15.349], [3.141, 1.114, 12.481], [6.03, 10.327, 8.442], [4.247, 4.987, 6.274], [6.414, 0.126, 9.976], [10.263, 1.562, 8.525], [2.39, 8.601, 10.076], [8.074, 7.434, 7.446], [4.642, 2.486, 6.019], [9.298, 1.867, 5.753], [9.106, 3.44, 5.315], [0.39, 0.629, 12.342], [2.879, 0.58, 5.927], [6.67, 0.011, 11.589], [1.411, 6.03, 11.64], [4.71, 0.629, 7.901], [7.489, 8.835, 5.332], [2.394, 9.702, 15.859], [4.408, 0.924, 6.311], [8.255, 0.18, 11.902], [1.84, 0.852, 11.584], [7.22, 0.104, 7.388], [4.286, 5.253, 12.017], [5.75, 8.758, 8.205], [9.016, 5.047, 7.426], [2.831, 7.26, 6.371], [1.62, 2.233, 10.801], [2.064, 10.058, 10.662], [1.318, 0.357, 6.307], [1.547, 7.996, 7.098], [1.493, 3.445, 9.764], [4.478, 3.801, 12.764], [1.29, 4.842, 10.534], [7.268, 7.373, 6.012], [4.265, 6.544, 6.694], [3.993, 8.341, 10.22], [5.257, 3.793, 6.706], [1.049, 0.831, 7.844], [0.76, 5.963, 16.673], [5.643, 7.14, 6.052], [7.098, 10.354, 5.776], [4.533, 2.408, 10.707], [1.616, 7.461, 10.918], [0.276, 7.023, 7.38], [9.51, 1.167, 11.562], [5.285, 6.465, 12.515], [0.19, 3.116, 8.892], [8.124, 0.929, 5.115], [6.427, 7.457, 11.79], [3.126, 2.418, 16.659], [0.435, 1.883, 23.455], [0.436, 7.138, 23.453], [5.688, 3.036, 23.876], [9.437, 1.318, 18.429], [5.932, 3.571, 18.538], [9.189, 8.287, 23.878], [9.186, 9.722, 22.349], [0.411, 0.548, 19.617], [7.213, 2.332, 19.382], [2.18, 8.285, 23.879], [7.435, 7.139, 23.458], [7.435, 0.633, 21.868], [3.935, 0.633, 21.866], [2.186, 4.472, 22.356], [5.686, 8.287, 23.885], [9.186, 5.845, 23.826], [3.762, 10.275, 18.004], [7.073, 5.232, 17.885], [0.596, 9.706, 18.06], [7.336, 8.981, 16.431], [2.466, 8.659, 17.718], [2.65, 3.445, 18.423], [5.856, 7.318, 20.053], [7.439, 3.36, 22.061], [3.935, 5.884, 21.871], [0.438, 5.876, 21.873], [9.191, 9.877, 20.137], [0.437, 3.35, 22.064], [3.935, 7.135, 23.457], [5.682, 0.595, 23.823], [2.184, 9.72, 22.348], [0.035, 8.682, 13.86], [0.435, 8.6, 22.055], [2.188, 5.843, 23.827], [5.687, 4.476, 22.352], [10.202, 6.37, 17.873], [3.794, 0.609, 19.793], [7.216, 7.101, 15.48], [5.685, 9.724, 22.354], [9.189, 4.474, 22.355], [7.484, 6.219, 19.728], [4.139, 7.596, 17.705], [9.198, 4.701, 20.203], [8.283, 1.666, 16.788], [10.188, 1.701, 15.6], [2.183, 3.032, 23.884], [4.454, 1.991, 14.288], [3.936, 3.358, 22.067], [1.873, 1.854, 19.394], [2.089, 4.633, 20.116], [9.617, 8.288, 18.457], [8.196, 5.004, 14.014], [9.184, 0.593, 23.822], [3.936, 8.607, 22.068], [0.435, 0.626, 21.87], [5.884, 4.749, 20.226], [8.247, 0.082, 15.529], [7.434, 5.886, 21.874], [1.792, 7.302, 19.218], [7.425, 0.452, 19.662], [9.186, 3.035, 23.881], [5.684, 5.845, 23.826], [5.619, 10.244, 20.224], [7.436, 1.889, 23.451], [0.362, 5.774, 19.807], [7.435, 8.607, 22.067], [2.184, 0.59, 23.82], [3.934, 1.885, 23.452], [7.073, 5.087, 15.779], [2.16, 9.923, 20.229], [9.336, 7.201, 20.104], [9.42, 8.48, 16.354], [9.943, 3.527, 14.325], [1.553, 3.514, 14.117], [4.366, 2.388, 19.153], [9.268, 2.676, 12.079], [7.676, 8.052, 18.27], [5.536, 9.446, 15.576], [4.25, 7.461, 15.153], [4.09, 6.452, 19.557], [8.752, 4.965, 11.029], [3.384, 3.802, 15.003], [7.885, 7.047, 12.26], [6.986, 0.114, 17.722], [2.81, 5.774, 12.516], [8.471, 3.548, 16.055], [0.272, 10.094, 15.396], [4.616, 0.769, 16.167], [9.239, 7.086, 14.025], [5.134, 5.102, 15.301], [1.807, 7.152, 16.363], [4.176, 4.715, 18.106], [6.228, 2.524, 16.749]]}, "structure_after_r2SCAN": {"cell_angstrom": [10.5, 10.5, 29.0], "elements": "O O O O O O Si O O O O Si O Si O O O O O O Si Si O O O Si O O Si Si O O Si O O O Si Si O O O Si O Si O Si O O O O O Si Si Si O O Si Si O Si O Si O Si O O O Si O O O Si O Hf Hf O O Hf O Hf Hf O O Hf O O Hf O O O O O Hf Hf Hf O O O O O O Hf O Hf O O O Hf O Hf O Hf Hf Hf O O Hf O O O O O O Hf O O O O O O O O Hf O O O Hf Hf O O Hf Hf O O O Ce O O O O O Sr Ce Sr Ce O O O O Ce Ce Ce O O O O", "tags": "0111001010010010101010111001010000101100101101000110011100100100110111011222112211222222211111112221222212221112211111212111122211211221212221111111111111111111111111", "positions_angstrom": [[5.513, 0.102, 5.428], [9.745, 0.902, 9.906], [0.133, 5.797, 12.465], [6.28, 7.113, 10.168], [1.048, 9.253, 6.191], [4.401, 6.578, 8.316], [4.327, 3.524, 9.562], [0.268, 1.223, 5.387], [5.947, 1.144, 12.344], [9.171, 1.807, 7.373], [7.974, 6.078, 5.258], [4.558, 2.032, 12.391], [6.774, 4.021, 6.237], [9.333, 6.546, 8.0], [6.2, 9.002, 12.076], [2.059, 8.61, 8.505], [1.601, 4.374, 17.064], [5.366, 3.629, 8.318], [9.399, 6.531, 9.564], [2.837, 3.448, 8.878], [5.102, 7.69, 9.223], [8.251, 4.642, 6.037], [4.444, 4.944, 10.41], [10.535, 5.454, 15.182], [3.192, 1.066, 12.43], [6.03, 10.327, 8.442], [4.247, 4.987, 6.274], [6.448, 0.121, 9.962], [10.263, 1.562, 8.525], [2.396, 8.615, 10.068], [8.074, 7.434, 7.446], [4.642, 2.486, 6.019], [9.298, 1.867, 5.753], [9.106, 3.44, 5.315], [0.423, 0.634, 12.341], [2.879, 0.58, 5.927], [6.716, -0.024, 11.56], [1.45, 6.026, 11.581], [4.71, 0.629, 7.901], [7.489, 8.835, 5.332], [2.554, 9.472, 15.644], [4.408, 0.924, 6.311], [8.302, 0.113, 11.885], [1.867, 0.862, 11.557], [7.22, 0.104, 7.388], [4.317, 5.224, 11.978], [5.75, 8.758, 8.205], [9.016, 5.047, 7.426], [2.831, 7.26, 6.371], [1.628, 2.275, 10.835], [2.055, 10.082, 10.616], [1.318, 0.357, 6.307], [1.547, 7.996, 7.098], [1.497, 3.449, 9.753], [4.517, 3.776, 12.716], [1.346, 4.885, 10.441], [7.268, 7.373, 6.012], [4.265, 6.544, 6.694], [3.997, 8.344, 10.224], [5.257, 3.793, 6.706], [1.049, 0.831, 7.844], [0.943, 5.747, 16.473], [5.643, 7.14, 6.052], [7.098, 10.354, 5.776], [4.56, 2.379, 10.672], [1.618, 7.49, 10.93], [0.276, 7.023, 7.38], [9.536, 1.112, 11.529], [5.324, 6.437, 12.476], [0.178, 3.108, 8.914], [8.124, 0.929, 5.115], [6.47, 7.43, 11.743], [3.221, 2.193, 16.496], [0.643, 1.645, 23.231], [0.643, 6.9, 23.229], [5.896, 2.798, 23.653], [9.638, 1.029, 18.206], [6.106, 3.372, 18.329], [9.397, 8.05, 23.654], [9.394, 9.485, 22.125], [0.631, 0.298, 19.421], [7.459, 2.114, 19.051], [2.388, 8.048, 23.655], [7.643, 6.902, 23.234], [7.643, 0.396, 21.645], [4.142, 0.396, 21.642], [2.393, 4.234, 22.132], [5.894, 8.05, 23.662], [9.394, 5.608, 23.603], [3.943, 10.052, 17.783], [7.205, 5.068, 17.689], [0.809, 9.46, 17.855], [7.47, 8.852, 16.257], [2.662, 8.438, 17.486], [2.819, 3.211, 18.261], [6.045, 7.093, 19.869], [7.647, 3.122, 21.838], [4.143, 5.647, 21.647], [0.646, 5.639, 21.65], [9.398, 9.644, 19.927], [0.645, 3.113, 21.84], [4.143, 6.898, 23.234], [5.89, 0.358, 23.599], [2.392, 9.483, 22.124], [0.115, 8.62, 13.694], [0.643, 8.363, 21.831], [2.396, 5.606, 23.604], [5.895, 4.239, 22.128], [10.406, 6.2, 17.664], [4.002, 0.367, 19.576], [7.347, 6.958, 15.335], [5.893, 9.486, 22.13], [9.397, 4.236, 22.131], [7.664, 6.014, 19.533], [4.344, 7.401, 17.496], [9.416, 4.462, 19.966], [8.44, 1.527, 16.642], [10.301, 1.578, 15.434], [2.391, 2.795, 23.66], [4.541, 1.943, 14.194], [4.144, 3.121, 21.843], [2.07, 1.621, 19.237], [2.281, 4.407, 19.907], [9.779, 8.098, 18.249], [8.298, 4.878, 13.85], [9.392, 0.355, 23.598], [4.144, 8.37, 21.845], [0.643, 0.389, 21.646], [6.083, 4.51, 20.013], [8.397, -0.056, 15.366], [7.642, 5.648, 21.65], [2.035, 7.055, 18.999], [7.636, 0.237, 19.448], [9.394, 2.798, 23.658], [5.891, 5.608, 23.602], [5.833, 10.03, 19.997], [7.644, 1.652, 23.227], [0.548, 5.552, 19.591], [7.642, 8.37, 21.843], [2.392, 0.353, 23.596], [4.142, 1.648, 23.228], [7.177, 4.948, 15.587], [2.372, 9.672, 20.0], [9.528, 6.976, 19.88], [9.567, 8.331, 16.149], [10.042, 3.399, 14.179], [1.683, 3.425, 13.98], [4.563, 2.145, 18.912], [9.275, 2.626, 12.021], [7.837, 7.924, 18.094], [5.693, 9.324, 15.378], [4.407, 7.368, 14.896], [4.264, 6.232, 19.333], [8.728, 4.906, 10.948], [3.45, 3.728, 14.95], [7.921, 6.997, 12.202], [7.086, -0.032, 17.512], [2.848, 5.766, 12.462], [8.605, 3.422, 15.912], [0.425, 9.981, 15.235], [4.798, 0.655, 16.014], [9.35, 6.992, 13.917], [5.244, 5.003, 15.139], [2.033, 6.884, 16.131], [4.33, 4.48, 17.88], [6.355, 2.385, 16.509]]}, "run_times": ["melt and quench of 2 cells with the learned potential PET-MAD, 64 runs (166 atoms): 2,033 to 5,588 s each on 4 vCPUs (AMD EPYC, Intel Xeon).", "r²SCAN relaxation, 128 runs (166 atoms): 487 to 14,001 s each on 16 vCPUs (AMD EPYC, Intel Xeon).", "HSE06 single point, 4 runs (166 atoms): 531 to 1,068 s each on 16 vCPUs (AMD EPYC, Intel Xeon)."]}